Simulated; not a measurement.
{"formula": "Y2Pd2Ge3", "space_group": "Cmcm", "property": "optical response and colour of a metal", "method": {"name": "r²SCAN", "program": "dft", "known_error": "In our tests on 21 metals, its reflectance near 633 nm missed the measured one by 4 percentage points in the median, but by 19 to 28 in copper, TiN and AuAl₂, and in an earlier test by 38 in VN."}, "notes": ["The spectrum is that of independent particles, without local fields or spin–orbit coupling. The free electrons' damping isn't calculated, but taken as 0.1 eV. The transitions between bands are smeared by 0.1 eV, and their lifetimes, which would smooth peaks and dips, are left out.", "A reflectance is a flat surface's at normal incidence, and the colour is that of its mirror reflection in daylight. They and ε are means over polarisations. The film is free-standing and has that mean ε, and the sunlight is AM1.5G. The sphere is far smaller than the wavelength, and a value for a range is a mean over photon energy. The dip is the lowest clear local minimum from 390 to 750 nm, and its place is only rough.", "The lowest plasmon is taken as the first energy at which ε₁ rises through zero with an ε₂ under 2, or under 5 if that zero is sharp. The strongest peak of energy loss can lie far higher. Over 8 eV ε₁ often grazes zero, so the plasmon can be many eV wide, and another zero could have counted. Its energy hasn't been tested against measurement."], "values": {"unscreened_plasma_energy_of_free_electrons_eV": 2.66, "least_unscreened_plasma_energy_over_polarisations_eV": 2.14, "polarisation_of_plasmon_and_onset": "along a", "lowest_plasmon_eV": 15.22, "interband_onset_eV": null, "reflectance_percent": {"450 nm": 47, "550 nm": 47, "633 nm": 46, "650 nm": 46}, "permittivity_at_633_nm": {"ε1": 8.4, "ε2": 18}, "dip_in_reflectance": {"wavelength_nm": 660, "reflectance_percent": 46}, "interband_ε2": {"0.5 eV": 35, "0.75 eV": 21, "1 eV": 23, "1.25 eV": 24, "1.5 eV": 21, "2 eV": 18, "3 eV": 16, "5 eV": 8.4}, "colour_CIELAB": {"L*": 75, "a*": -1, "b*": 0, "C*": 1}, "sunlight_absorbed_by_an_opaque_piece_percent": 49, "daylight_through_a_10_nm_film_percent": 23, "width_of_hyperbolic_range_eV": 0.0, "absorption_of_a_small_sphere_in_water_um2_per_um3": {"400 to 700 nm": 13, "700 to 1350 nm": 5.6}, "mean_interband_ε2_from_800_to_2500_nm": 23}, "structure": {"cell": {"a": 4.207, "b": 18.158, "c": 7.012}, "sites": [["Y", "4c", 0, 0.0538, 0.25], ["Y", "4c", 0, 0.8445, 0.25], ["Pd", "8f", 0, 0.3051, 0.549], ["Ge", "4c", 0, 0.2232, 0.25], ["Ge", "8f", 0, 0.4372, 0.0665]], "relaxed_in": "r²SCAN", "starting_structure": "a calculated one from the Alexandria database"}, "ground_state": {"method": "r²SCAN", "program": "dft", "energy_above_hull_meV_per_atom": 4, "magnetic_order": "none"}, "notes_on_the_results": {"notes": ["The free electrons' plasma energy is 2.66 eV (3.5 along a, 2.1 along b and 2.1 along c). The plasmon is given for light polarised along a, where the crystal conducts best. That polarisation's ε₁ first rises through zero at 1.77 eV, but with an ε₂ of 11 that is too damped to count as a plasmon. The lowest zero that is sharp, or has little loss, is the plasmon at 15.22 eV.", "For light polarised along a, the ε₂ of the transitions between bands is already over 1 at 0.3 eV, the lowest energy that is looked at, so no onset is given. A clear window, in which it stays under 1 just above the plasmon, is looked for only where the plasmon lies under 5 eV.", "At 633 nm, by axis, ε is 2.5 + 11i along a, 12 + 19i along b and 11 + 22i along c. Depending on the polarisation, it reflects 41% along a, 48% along b and 51% along c, a contrast of 10 points.", "The absorption of a small sphere of it in water has no strong, clear peak between 0.5 and 5 eV, but rises to 59 μm² per μm³ by 5 eV. The sphere's plasmon needs ε₁ near −3.5 and a small ε₂.", "From 2.35 eV to 5.24 eV, ε₁ is negative for one polarisation and positive for another, and that is the widest of several such stretches. But to count as hyperbolic it has to be larger in size than ε₂ in both, and no such range is 0.05 eV wide. Within that stretch it comes nearest at 3.34 eV, where ε is 3.3 + 13i along a, −4.0 + 15i along b and 0.63 + 12i along c."]}, "run_times": {"this_property": ["r²SCAN single point with independent-particle optics (14 atoms, 240 k-points, 120-point k-mesh for the optics, 219 bands, k·p interpolation between the k-points): 3.6 min on 4 vCPUs (AMD EPYC)."]}}